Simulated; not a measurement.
{"formula": "Pb3CdCl8", "space_group": "C222", "property": "relaxed structure and formation energy", "method": {"name": "r²SCAN+rVV10", "program": "dft"}, "notes": ["A learned potential took the relaxation's first steps, and DFT finished it. No distortion of lower symmetry was looked for, except any that an order of spins or orbitals brings, so the crystal may be unstable against one.", "The values with spin–orbit coupling rest on a further run, with no atom moved. All the others leave it out. In our tests on four compounds of Pb, formation energies lay 0.12 eV per atom below measured enthalpies on average without the coupling, and 0.03 below with it.", "The hull is built from a list of measured and predicted phases of these elements, in the same method. Most of those were relaxed by a learned potential and then loosely by DFT, which in a few left the potential's cell as it was.", "Without spin–orbit coupling, which lowers free atoms of Tl, Pb, Bi and Po, the cohesive energy is too high.", "A label such as Pb1 counts that element's sites, in the structure's order.", "The formation energy is relative to fcc Pb, hcp Cd and Cl₂ molecules.", "Our list of phases has no other structure of this formula, so none was compared.", "Without spin–orbit coupling, the gap in r²SCAN+rVV10 of a halide of Tl or Pb is typically about 10% too narrow.", "With spin–orbit coupling a gap in r²SCAN+rVV10 is usually too narrow, so it needn't be nearer the real one than the gap without."], "structure": {"cell": {"a": 7.905, "b": 11.919, "c": 8.231}, "sites": [["Pb", "2a", 0, 0, 0], ["Pb", "4k", 0.25, 0.25, 0.7451], ["Cd", "2d", 0, 0, 0.5], ["Cl", "4g", 0, 0.2426, 0], ["Cl", "4h", 0, 0.2209, 0.5], ["Cl", "8l", 0.2364, 0.007, 0.7295]], "relaxed_in": "r²SCAN+rVV10", "before_relaxation": {"source": "a calculated one from the Alexandria database", "space_group": "C222", "cell": {"a": 8.011, "b": 12.668, "c": 8.306}, "sites": [["Pb", "2a", 0, 0, 0], ["Pb", "4k", 0.25, 0.25, 0.7449], ["Cd", "2d", 0, 0, 0.5], ["Cl", "4g", 0, 0.2307, 0], ["Cl", "4h", 0, 0.2111, 0.5], ["Cl", "8l", 0.2346, 0.0186, 0.7308]]}}, "values": {"formation_energy_eV_per_atom": -1.362, "energy_above_hull_meV_per_atom": 94, "cohesive_energy_eV_per_atom": 3.12, "band_gap_eV": 3.16, "gap_is_direct": true, "least_direct_gap_eV": 3.16, "density_g_per_cm3": 4.36, "volume_Å3_per_atom": 32.32, "magnetic_order": "none", "formation_energy_with_spin_orbit_eV_per_atom": -1.283, "band_gap_with_spin_orbit_eV": 2.3, "least_direct_gap_with_spin_orbit_eV": 2.31, "dimensions_of_bonding": 3, "is_polar": false, "nearest_neighbours_Å": {"Cd–Cl": 2.63, "Pb–Cl": 2.85}, "neighbours": {"Pb1": "6 Cl (2 at 2.89 and 4 at 2.91 Å) [PbCl₆ octahedron, angles 80 to 100°]", "Pb2": "6 Cl (2 at 2.85, 2 at 2.88 and 2 at 2.90 Å) [PbCl₆ octahedron, angles 80 to 97°]", "Cd": "6 Cl (2 at 2.63 and 4 at 2.66 Å) [CdCl₆ octahedron]", "Cl1": "3 Pb (2 at 2.88 and 1 at 2.89 Å)", "Cl2": "1 Cd at 2.63 Å and 2 Pb at 2.85 Å", "Cl3": "1 Cd at 2.66 Å and 2 Pb at 2.90 and 2.91 Å"}, "lowest_mixture_of_other_formulas": [{"formula": "PbCl2", "space_group": "Pnma", "share_of_atoms": 0.75, "formation_energy_eV_per_atom": -1.464, "structure_is_from": "the Materials Project"}, {"formula": "CdCl2", "space_group": "R-3m", "share_of_atoms": 0.25, "formation_energy_eV_per_atom": -1.429, "structure_is_from": "the Materials Project"}], "energy_above_that_mixture_meV_per_atom": 94}, "notes_on_the_results": {"notes": ["Through its 6 Cl, Pb1 shares edges with 4 Pb and 2 Cd. Through its 6 Cl, Pb2 shares edges with 2 Pb and 2 Cd, and corners with 4 Pb (Pb–Cl–Pb 166 to 177°). Through its 6 Cl, Cd shares edges with 6 Pb.", "No moments survive from a start with parallel spins.", "The band gap is direct, at Γ."], "on_the_method": {"known_error": "On compounds with a large volume per atom in our tests, it missed measured formation enthalpies by 0.06 eV per atom and volumes by 1.7% on average. Its competing phases and elements may have used any of our builds. Put on one zero, their energies agreed within 0.13 meV per atom in nine of ten, but about one magnetic run in fifty ended in another state."}}, "run_times": {"relaxation_and_ground_state": ["The learned potential PET-MAD, first guess at the structure, which DFT may not use (12 atoms): 9 s on 4 vCPUs (Intel Xeon).", "r²SCAN+rVV10 single point, 3 runs (12 atoms): from 13 s (16 k-points) to 37 s (128 k-points) on 4 vCPUs (Intel Xeon), summing to 74 s.", "r²SCAN+rVV10 relaxation (12 atoms, 3×3×3 k-mesh, 5 steps): 7 s on 16 vCPUs (Intel Xeon).", "r²SCAN+rVV10 single point with band energies (12 atoms, 36 k-points, bands at 54 k-points): 17 s on 16 vCPUs (Intel Xeon).", "r²SCAN+rVV10 single point with band energies (12 atoms, 36 k-points, bands at 9 k-points): 25 s on 4 vCPUs (Intel Xeon).", "r²SCAN+rVV10+SOC single point with band energies, 2 runs (12 atoms, 16 k-points): 14 s (bands at 8 k-points) and 17 s (with a search for the band edges over many further k-points) on 16 vCPUs (Intel Xeon).", "Together these used 22 vCPU-minutes."]}}